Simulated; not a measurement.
{"formula": "Ta2NiS5", "space_group": "Cmcm", "property": "Bader charges", "method": {"name": "r²SCAN+rVV10, with Bader's analysis of the density", "program": "our DFT code", "known_error": "In our tests on over 100 crystals, our DFT code's and VASP's mean charges of an element differed by 0.01 e in the median, and by about 0.3 e at most, in perchlorates, where our DFT code's match a calculation with all the electrons."}, "notes": ["Sites are numbered by element in the order of the structure's list, and are given only where an element's atoms differ by 0.05 e or more.", "A Bader charge is not an oxidation state: in a salt it's usually smaller, and in an alloy it also counts how the atoms share the space.", "Our own script averages the atoms' charges, and gives any maximum of the density on a bond between two like atoms of a non-metal or metalloid to those atoms.", "Electrons between the atoms, as in an electride, count as an atom's unless the density has a maximum there.", "The values leave out spin–orbit coupling."], "caution": "The crystal's structure or ground state is in some doubt; see the notes after the results.", "values": {"mean_charges_e": {"Ni": 0.23, "Ta": 2.07, "S": -0.87}, "charges_of_unlike_sites_e": {"S1": -0.82, "S2": -0.81, "S3": -0.97}, "mean_basin_volumes_Å3": {"Ni": 11.3, "Ta": 11.8, "S": 24.5}}, "structure": {"cell": {"a": 3.415, "b": 12.221, "c": 15.107}, "sites": [["Ni", "4c", 0, 0.2003, 0.25], ["Ta", "8f", 0, 0.2777, 0.6092], ["S", "4c", 0, 0.8196, 0.25], ["S", "8f", 0, 0.0862, 0.1368], ["S", "8f", 0, 0.3512, 0.0493]], "relaxed_in": "r²SCAN+rVV10", "starting_structure": "a calculated one from the Materials Project"}, "ground_state": {"method": "r²SCAN+rVV10", "program": "our DFT code", "energy_above_hull_meV_per_atom": 1, "magnetic_order": "none"}, "notes_on_the_results": {"notes": ["The remaining notes are on the crystal's structure and ground state.", "The ground state's bands, in r²SCAN+rVV10, touch or overlap only slightly, and that functional can close a real gap."]}, "run_times": {"this_property": ["Our DFT code, r²SCAN+rVV10 single point with Bader charges (16 atoms, 300 k-points): 25 s on 16 vCPUs (AMD EPYC)."]}}